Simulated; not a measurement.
{"formula": "NaSc(SeO3)2", "space_group": "Pnma", "property": "a U for most anions' p and metals' d shells, and the gap", "method": {"name": "ACBN0, starting from the crystal as relaxed in r²SCAN", "program": "Octopus 16.4; Quantum ESPRESSO 7.5", "run_in": "PBEsol+U by ACBN0", "as_run": ["Octopus calculated a U, less its J, for each shell below, from its own orbitals and occupations by ACBN0, self-consistently in PBEsol, without spin or spin–orbit coupling and with no atom moved."], "by_quantity": ["band gap: PBEsol with ACBN0's U's"], "in_general": "ACBN0 gives most anions' p shells and most metals' filled or filling d shells a U, from their Hartree–Fock energy, self-consistently in PBEsol without spin–orbit coupling. Its orbitals aren't orthogonalised, which can change gaps by 1 eV. A magnet starts from its ground state's order, and its orbitals' states aren't searched. On 67 crystals, four magnetic, our tests missed measured gaps by 0.5 eV on average, and by up to 2.4. Octopus calculates the U's and the bands, and Quantum ESPRESSO checks the gap with the same U's. Our own scripts read the gaps from them."}, "notes": ["Octopus calculated a U, less its J, for each shell below, from its own orbitals and occupations by ACBN0, self-consistently in PBEsol, without spin or spin–orbit coupling and with no atom moved.", "The band edges were sought on the k-mesh, and at the ground state's own edges and nearest valleys."], "values": {"band_gap_by_ACBN0_in_eV": 4.81, "mean_U_of_the_most_electronegative_anion's_p_shell_by_ACBN0_in_eV": 7.2}, "structure": {"cell": {"a": 12.793, "b": 5.497, "c": 8.149}, "sites": [["Na", "4c", 0.1073, 0.25, 0.0129], ["Sc", "4c", 0.4008, 0.25, 0.2008], ["Se", "4c", 0.2081, 0.25, 0.4952], ["Se", "4c", 0.4293, 0.25, 0.7826], ["O", "4c", 0.336, 0.25, 0.4383], ["O", "4c", 0.476, 0.25, 0.9766], ["O", "8d", 0.0037, 0.5131, 0.1974], ["O", "8d", 0.2102, 0.0079, 0.625]], "relaxed_in": "r²SCAN", "starting_structure": "a measured one from the Crystallography Open Database"}, "notes_on_the_results": {"notes": ["Hubbard U: Sc 3d 0.05, O1 2p 7.04, O2 2p 7.11, O3 2p 7.30, O4 2p 7.16, Se1 4p 0.52 and Se2 4p 0.52 eV. No other shell gets one. A state counts towards a U by its share on that shell, so the U is smaller, often by half, where the shell's band mixes with another.", "Band gap: those U's give 4.81 eV (Quantum ESPRESSO, which checks it, gives 4.82 eV). It is indirect, and the least direct one is 4.88 eV. In plain PBEsol, on the same structure, the gap is 3.86 eV."]}, "run_times": {"this_calculation": ["Octopus, PBEsol ACBN0 self-consistent DFT+U ground state with a second run without U (40 atoms, 16 k-points, 32×48×76 real-space grid): 2.2 h on 32 vCPUs (Intel Xeon)."]}}